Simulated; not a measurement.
{"series": "Guests put into the same voids of amorphous MoN, in which only the guest changes", "guest": "Zr", "host": "amorphous MoN", "what": "One extra Zr atom, put in turn into each cell's roomiest void and the roomiest that lies 4.5 Å or more from that, and the lowest way that was found out of the place in which it comes to rest. That can be the site of a host atom, which it has pushed away. These are single hops, often uphill or with neighbours moving too, and not a path across the film.", "method": "Plane-wave PAW DFT in our DFT code, in neutral cells at the host's own lattice, with a Gaussian smearing of 0.1 eV and no vibrational terms. r²SCAN relaxed the atoms to about 0.025 eV/Å, and ran climbing-image elastic bands to 0.06, at the one k-point (¼, ¼, ¼) and without the program's default test that a top has only one unstable direction. Its energies are single points with a search for lower electronic states, on a shifted 2×2×2 mesh, with a smooth cutoff centred on 510 eV, and are extrapolated to no smearing. PBEsol and RPBE have the same structures, scaled to the host's volume in that functional, with no relaxation or search of their own, so a very low barrier can come out negative. They start from r²SCAN's state, or for a foreign guest from V to Ni afresh, with a moment on it.", "search": "The learned potential PET-MAD-S 1.6 let the guest fall, up to six times, to any lower state that it found within 2 Å or behind a barrier under 0.3 eV. It then pulled it in up to 16 directions until it rested in a well 2 Å or more away, and relaxed up to six of those paths. r²SCAN ran up to four of the lowest. From r²SCAN's start, another learned potential then made bands to up to 32 points around the guest, and r²SCAN ran up to three of the lowest. Where r²SCAN met a lower start, both searches proposed again from there, for up to six rounds in all. r²SCAN's lowest band from the last start that moves the guest 1.8 Å or more is given, with any that ends in a well preferred.", "definitions": "The solution energy is the cell's with the guest, less the host's and that of an atom of the guest's element. Where the host relaxed to a lower state once the guest was taken out, that state is the reference (host_settled_by_eV). The barrier is the path's top over its start, and the top over the element is the sum of those two. Any settling of the glass along the path counts in its top and end. Where the guest's resting place includes the chief moves of a still lower state, which the same cell reached once a guest was taken out in another run, that one is the reference (host_settled_in_another_run_by_eV). An element's reference is its crystal, relaxed in each functional: hexagonal close-packed Zr. A rate is (kT/h) exp(−barrier/kT), with that prefactor assumed, for a guest that is already at the start. It ignores the hop back, and so is no rate of diffusion. Neighbours lie within 0.45 Å of the sum of the two covalent radii. Charges and volumes are Bader's, and are null where the program warned of unstable basins at or beside the guest, and for Be, whose charges proved erratic. Moments are Hirshfeld's, and in a host that is otherwise no magnet a small one on the cell alone may be an artefact. atoms_near lists those within 3.6 Å of the guest, by their x, y and z from it in Å. band is at the one k-point, and gives each image's distance of the guest from its start in Å, and its energy in eV. Of the other bands, an unfinished one was usually stopped as too high, so its top is no saddle, and one to no well ends under 0.05 eV below its top. band's_warnings are the program's own codes. estimated_change_at_a_relaxed_volume_eV comes from the pressures and the bulk modulus, and isn't included in any value.", "lab_check": "This missed its check. It rests on three loose measurements of Cu's activation energy, with a mark of 25% on average. The last probably includes the energy of solution, and our mean top over the element is 58% under it. We found no value that we could use for amorphous Ta–N, Ta–Si–N, Ti–Si–N, W–N or a carbide. In 32 scored cases in metallic glasses the same barrier was on average 53% off, and too low in all. So these single hops' barriers and rates shouldn't be taken for those of long-range diffusion. No solution energy was checked.", "known_errors": "Sites differ, so in nitrides and carbides a case's mean solution energy has a standard error of about 0.24 eV (34% of its typical size), and its mean barrier one of 0.23 eV (18%). In other hosts those are 0.16 eV (26%) and 0.18 eV (16%). A missed path leaves a barrier too high, and a missed site leaves a solution energy too high and usually its barrier too low. A settling of the glass that no run exposed counts as binding, and leaves a solution energy too low. The later rounds of the search lowered the first round's top by over 0.1 eV in 161 of 791 voids. In 5% of hops the motion across the top is chiefly the host's, so the barrier of the guest's own step may differ. In 15 cases, a search twice as hard from another seed moved 90 solution energies by a mean of 0.24 eV (31% of their mean size): 22 down and 14 up by over 0.1 eV, and at worst by 2.0. It moved 88 barriers by a mean of 0.29 eV (22% of their mean size): 22 down and 24 up by over 0.1 eV, and at worst by 2.5. It moved those 15 cases' mean barriers by a mean of 0.16 eV (12% of their mean size). Going from the one k-point to the mesh moved 1309 barriers of voids and vacancies by a mean of 0.05 eV (5% of their mean size), and a 3×3×3 mesh then moved 16 voids' barriers by a mean of 0.02 eV (1% of their mean size). VASP's r²SCAN, on the same structures, differed from 23 barriers by a mean of 0.005 eV (0.5% of their mean size). The test of a top's order left 13 voids' barriers unchanged, 12 of them in metallic glasses. Three more, in trial cells of nitrides, gave no comparison, as the repeat found a lower start. No larger cell was tried.", "the_host": {"cells": "3 periodic cells with no surface, chosen from four or five for a low energy and no strong Bragg peak, though so small a cell can be partly ordered or demixed. Learned potentials quenched them from the melt (NEP89, under 1 GPa, at about 400 K/ps; PET-MAD-S 1.6 at about 200 K/ps), with springs to keep hot anions from pairing. The learned PET-MAD-S 1.6 annealed each briefly and kept whichever of 430 or more local disturbances, swaps of unlike atoms among them, lowered it, and r²SCAN relaxed it to about zero stress. Such a glass can still settle further, and a deposited film can be more porous, less pure or crystalline.", "atoms_in_a_cell": {"Mo": 56, "N": 56}, "in_r²SCAN_without_spin": {"density_g_cm3": 7.95, "one_cell's_rough_bulk_modulus_GPa": 240, "states_at_the_Fermi_level_per_eV_and_atom": 0.39, "mean_Bader_charges_e": {"Mo": 1.4, "N": -1.4}}}, "over_the_voids": {"solution_energy_eV": {"count": 6, "mean": {"r²SCAN": -2.61, "PBEsol": -2.73, "RPBE": -2.01}, "r²SCAN's_range": [-4.33, -1.92], "r²SCAN's_standard_error": 0.37, "methods'_agreement_beyond_0.05_eV": {"on_each_member's_sign": {"agree": 6, "disagree": 0}, "on_each_pair's_order": {"agree": 14, "disagree": 0, "too_close_to_tell": 1}}}, "barrier_eV": {"count": 6, "mean": {"r²SCAN": 1.82, "PBEsol": 1.92, "RPBE": 1.65}, "r²SCAN's_range": [0.88, 3.3], "r²SCAN's_standard_error": 0.37, "methods'_agreement_beyond_0.05_eV": {"on_each_member's_sign": {"agree": 6, "disagree": 0}, "on_each_pair's_order": {"agree": 14, "disagree": 0, "too_close_to_tell": 1}}}, "top_over_the_element_eV": {"count": 6, "mean": {"r²SCAN": -0.79, "PBEsol": -0.81, "RPBE": -0.35}, "r²SCAN's_range": [-0.01], "r²SCAN's_standard_error": 0.16, "methods'_agreement_beyond_0.05_eV": {"on_each_member's_sign": {"agree": 5, "disagree": 0, "too_close_to_tell": 1}, "on_each_pair's_order": {"agree": 8, "disagree": 4, "too_close_to_tell": 3}}}}, "voids": [{"cell": 1, "solution_energy_eV": {"r²SCAN": -2.44, "PBEsol": -2.71, "RPBE": -1.9}, "barrier_eV": {"r²SCAN": 2.43, "PBEsol": 3.05, "RPBE": 2.36}, "top_over_the_element_eV": {"r²SCAN": -0.01, "PBEsol": 0.34, "RPBE": 0.46}, "end_over_start_eV": {"r²SCAN": 1.55, "PBEsol": 2.07, "RPBE": 1.51}, "log10_of_the_hop's_rate_per_s": {"100 °C": {"r²SCAN": -19.9, "PBEsol": -28.3, "RPBE": -19.0, "spread": 9.3}, "400 °C": {"r²SCAN": -5.1, "PBEsol": -9.7, "RPBE": -4.5, "spread": 5.2}}, "in_r²SCAN": {"start's_distance_from_the_void_Å": 0.1, "at_the_start": {"neighbours": {"Mo": {"count": 9, "shortest_Å": 2.86, "mean_Å": 3.09}, "N": {"count": 6, "shortest_Å": 2.1, "mean_Å": 2.25}}, "charge_e": 2.12, "volume_Å³": 10.8, "moment_μB": 0.0, "atoms_near": "N 0.63 -1.94 -0.47; N -0.57 -0.88 1.89; N 0.68 1.90 0.86; N -2.07 -0.42 -0.69; N 1.55 0.88 -1.53; N -0.89 1.49 -1.79; Mo 2.58 1.22 0.17; Mo -1.37 -2.31 -1.09; Mo 0.44 2.74 -0.95; N 2.39 -0.13 1.74; Mo -2.48 1.60 -0.39; Mo -2.53 -1.14 1.10; Mo 0.38 0.34 -3.06; Mo 0.11 -2.84 1.41; N -2.57 0.97 1.68; Mo -1.05 2.50 1.95; N -0.71 -1.39 -2.97; Mo 0.97 -0.51 3.34"}, "host_atoms_displaced_over_1_Å_at_the_start": {}, "rise_in_the_cell's_pressure_on_insertion_GPa": 1.2, "estimated_change_at_a_relaxed_volume_eV": {"solution_energy": -0.03, "barrier": -0.13}, "at_the_top": {"neighbours": {"Mo": {"count": 11, "shortest_Å": 2.8, "mean_Å": 3.25}, "N": {"count": 5, "shortest_Å": 2.06, "mean_Å": 2.18}}, "charge_e": 2.13, "volume_Å³": 11.4, "moment_μB": 0.0, "atoms_near": "N -0.59 -1.92 -0.44; N 1.15 0.51 -1.70; N -0.73 -0.28 2.04; N 0.25 2.15 0.39; N 1.97 0.31 1.21; Mo 2.17 1.74 -0.33; Mo 0.73 1.31 2.47; Mo -0.82 -2.41 1.53; N -2.97 -0.37 -0.09; N -1.61 -0.43 -2.53; Mo -2.49 0.63 1.62; Mo -0.21 0.97 -3.09; Mo -2.75 1.03 -1.65; Mo -1.01 3.04 -1.05; Mo -2.27 -2.06 -1.45; N 0.97 -2.24 2.49; Mo 2.09 -0.96 -2.64; N 3.29 -0.44 -1.19"}, "moving_most_across_the_top": "the guest", "at_the_end": {"neighbours": {"Mo": {"count": 9, "shortest_Å": 2.79, "mean_Å": 3.05}, "N": {"count": 6, "shortest_Å": 2.08, "mean_Å": 2.26}}, "charge_e": 2.08, "volume_Å³": 10.8, "moment_μB": 0.0}, "jump_Å": 2.81, "neighbours_left_behind": 9, "other_atoms_that_moved_over_1_Å": ["Mo 2.4"], "band": [[0.0, 0.0], [0.2, 0.44], [0.2, 1.03], [0.2, 0.53], [0.3, 0.81], [0.4, 1.16], [0.7, 1.51], [1.6, 2.29], [2.2, 2.38], [2.7, 1.86], [2.8, 1.37]], "other_bands'_tops_eV": ["2.54", "2.68 (unfinished)", "3.67 (unfinished)", "3.92 (unfinished)", "4.17 (unfinished)"], "moved_with_spin": false, "rise_in_the_cell's_pressure_from_start_to_top_GPa": 1.79}}, {"cell": 1, "solution_energy_eV": {"r²SCAN": -1.92, "PBEsol": -2.02, "RPBE": -1.38}, "barrier_eV": {"r²SCAN": 0.88, "PBEsol": 0.86, "RPBE": 0.78}, "top_over_the_element_eV": {"PBEsol": -1.17, "RPBE": -0.6}, "end_over_start_eV": {"r²SCAN": 0.05, "PBEsol": 0.06, "RPBE": 0.06}, "log10_of_the_hop's_rate_per_s": {"100 °C": {"r²SCAN": 1.0, "PBEsol": 1.3, "RPBE": 2.3, "spread": 1.3}, "400 °C": {"r²SCAN": 6.6, "PBEsol": 6.7, "RPBE": 7.3, "spread": 0.7}}, "in_r²SCAN": {"start's_distance_from_the_void_Å": 1.6, "at_the_start": {"neighbours": {"Mo": {"count": 10, "shortest_Å": 2.77, "mean_Å": 3.16}, "N": {"count": 6, "shortest_Å": 2.12, "mean_Å": 2.27}}, "charge_e": 2.01, "volume_Å³": 11.0, "moment_μB": 0.0}, "host_atoms_displaced_over_1_Å_at_the_start": {"N": 1}, "rise_in_the_cell's_pressure_on_insertion_GPa": 1.43, "estimated_change_at_a_relaxed_volume_eV": {"solution_energy": -0.04, "barrier": 0.0}, "at_the_top": {"neighbours": {"Mo": {"count": 8, "shortest_Å": 2.62, "mean_Å": 3.09}, "N": {"count": 6, "shortest_Å": 2.19, "mean_Å": 2.28}}, "charge_e": 2.0, "volume_Å³": 11.9, "moment_μB": 0.0, "atoms_near": "N 0.30 1.60 -1.46; N 2.06 -0.32 -0.77; N -1.19 -1.36 -1.36; N -0.88 -0.89 1.94; N 1.64 0.24 1.61; N -0.10 2.07 1.18; Mo 1.95 1.75 -0.05; Mo -2.26 -1.49 0.23; Mo 2.23 -1.76 0.64; Mo -0.03 0.81 2.90; Mo 1.73 0.42 -2.55; Mo -0.32 3.33 -0.57; N 0.82 -3.14 1.07; Mo -0.25 -1.37 -3.15; N -3.31 -0.03 1.03; Mo 0.46 -2.12 2.75"}, "moving_most_across_the_top": "N, 2.2 Å from the guest", "at_the_end": {"neighbours": {"Mo": {"count": 8, "shortest_Å": 2.79, "mean_Å": 3.11}, "N": {"count": 6, "shortest_Å": 2.17, "mean_Å": 2.27}}, "charge_e": 2.05, "volume_Å³": 11.8, "moment_μB": 0.0}, "jump_Å": 2.7, "neighbours_left_behind": 9, "other_atoms_that_moved_over_1_Å": ["Mo 1.2", "Mo 1.0"], "band": [[0.0, 0.0], [0.6, 0.26], [1.3, 0.75], [2.1, 0.89], [2.6], [2.7, 0.52], [2.7, 0.14]], "other_bands'_tops_eV": ["1.28", "0.88 (to no well)", "1.55 (unfinished)", "1.56 (unfinished)"], "moved_with_spin": false, "rise_in_the_cell's_pressure_from_start_to_top_GPa": 0.07}}, {"cell": 2, "solution_energy_eV": {"r²SCAN": -2.14, "PBEsol": -2.55, "RPBE": -1.7}, "barrier_eV": {"r²SCAN": 1.16, "PBEsol": 1.2, "RPBE": 1.09}, "top_over_the_element_eV": {"r²SCAN": -0.98, "PBEsol": -1.35, "RPBE": -0.61}, "end_over_start_eV": {"r²SCAN": 0.91, "PBEsol": 1.17, "RPBE": 0.85}, "log10_of_the_hop's_rate_per_s": {"100 °C": {"r²SCAN": -2.7, "PBEsol": -3.3, "RPBE": -1.9, "spread": 1.4}, "400 °C": {"r²SCAN": 4.5, "PBEsol": 4.2, "RPBE": 5.0, "spread": 0.8}}, "in_r²SCAN": {"start's_distance_from_the_void_Å": 0.2, "at_the_start": {"neighbours": {"Mo": {"count": 10, "shortest_Å": 2.77, "mean_Å": 3.13}, "N": {"count": 7, "shortest_Å": 2.1, "mean_Å": 2.32}}, "charge_e": 2.02, "volume_Å³": 10.5, "moment_μB": 0.0}, "host_atoms_displaced_over_1_Å_at_the_start": {}, "rise_in_the_cell's_pressure_on_insertion_GPa": 1.32, "estimated_change_at_a_relaxed_volume_eV": {"solution_energy": -0.03, "barrier": -0.03}, "at_the_top": {"neighbours": {"Mo": {"count": 8, "shortest_Å": 2.68, "mean_Å": 3.1}, "N": {"count": 7, "shortest_Å": 2.1, "mean_Å": 2.33}}, "charge_e": 2.08, "volume_Å³": 10.7, "moment_μB": 0.0, "atoms_near": "N -0.85 1.92 -0.01; N 1.61 1.21 0.65; N -0.25 -2.00 -0.84; N -1.28 -0.21 1.88; N 0.51 0.47 -2.22; N -2.51 -0.50 -0.55; Mo -1.54 -2.04 0.79; N 2.11 -1.67 0.16; Mo 1.59 -1.32 -1.80; Mo 1.21 2.16 -1.23; Mo -0.63 1.74 2.10; N 1.69 -0.67 2.65; Mo -2.77 1.61 -0.42; N 0.06 -2.61 2.11; Mo -0.11 -0.84 3.38; Mo 0.78 -3.38 0.28"}, "moving_most_across_the_top": "the guest", "at_the_end": {"neighbours": {"Mo": {"count": 8, "shortest_Å": 2.75, "mean_Å": 3.07}, "N": {"count": 6, "shortest_Å": 2.05, "mean_Å": 2.24}}, "charge_e": 2.16, "volume_Å³": 10.7, "moment_μB": 0.0}, "jump_Å": 2.6, "neighbours_left_behind": 10, "other_atoms_that_moved_over_1_Å": [], "band": [[0.0, 0.0], [0.1, 0.21], [0.2, 0.56], [1.0, 1.2], [1.4, 1.15], [1.8, 1.18], [2.4, 1.11], [2.6, 0.98]], "other_bands'_tops_eV": ["1.25", "1.87 (unfinished)", "3.38 (unfinished)", "3.65 (unfinished)"], "moved_with_spin": false, "rise_in_the_cell's_pressure_from_start_to_top_GPa": 0.54}}, {"cell": 2, "doubts": ["Some of these results are doubtful; see the notes after them."], "solution_energy_eV": {"r²SCAN": -4.33, "PBEsol": -4.19, "RPBE": -3.44}, "barrier_eV": {"r²SCAN": 3.3, "PBEsol": 3.6, "RPBE": 2.92}, "top_over_the_element_eV": {"r²SCAN": -1.03, "PBEsol": -0.59, "RPBE": -0.52}, "end_over_start_eV": {"r²SCAN": 3.17, "PBEsol": 3.61, "RPBE": 2.81}, "log10_of_the_hop's_rate_per_s": {"100 °C": {"r²SCAN": -31.6, "PBEsol": -35.8, "RPBE": -26.5, "spread": 9.3}, "400 °C": {"r²SCAN": -11.5, "PBEsol": -13.8, "RPBE": -8.7, "spread": 5.1}}, "in_r²SCAN": {"start's_distance_from_the_void_Å": 2.1, "at_the_start": {"neighbours": {"Mo": {"count": 10, "shortest_Å": 3.0, "mean_Å": 3.33}, "N": {"count": 6, "shortest_Å": 2.14, "mean_Å": 2.33}}, "charge_e": 2.2, "volume_Å³": 12.0, "moment_μB": 0.0, "atoms_near": "N 0.10 2.04 -0.65; N 1.78 -0.54 -1.11; N -1.06 -1.30 -1.39; N 0.27 -1.07 1.89; N 0.89 1.33 1.87; N -2.44 1.34 -0.56; Mo 0.48 -1.29 -2.66; Mo -0.32 2.80 1.18; Mo -0.74 0.41 3.01; Mo 2.07 -0.27 2.41; Mo -3.14 0.53 1.10; Mo 3.36 0.24 -0.11; Mo -0.36 -3.32 -0.70; Mo 1.90 2.87 -0.80; N -2.99 -1.42 1.25; N 1.75 -3.08 0.28; Mo -1.63 2.77 -1.59"}, "host_atoms_displaced_over_1_Å_at_the_start": {"Mo": 4, "N": 3}, "rise_in_the_cell's_pressure_on_insertion_GPa": 0.4, "estimated_change_at_a_relaxed_volume_eV": {"solution_energy": 0.01, "barrier": -0.08}, "at_the_top": {"neighbours": {"Mo": {"count": 10, "shortest_Å": 2.87, "mean_Å": 3.27}, "N": {"count": 5, "shortest_Å": 2.03, "mean_Å": 2.21}}, "charge_e": 2.21, "volume_Å³": 11.5, "moment_μB": 0.0}, "moving_most_across_the_top": "Mo, 4.9 Å from the guest", "at_the_end": {"neighbours": {"Mo": {"count": 10, "shortest_Å": 2.9, "mean_Å": 3.27}, "N": {"count": 6, "shortest_Å": 2.05, "mean_Å": 2.31}}, "charge_e": 2.21, "volume_Å³": 11.4, "moment_μB": 0.0}, "jump_Å": 2.1, "neighbours_left_behind": 8, "other_atoms_that_moved_over_1_Å": ["Mo 1.8", "Mo 1.1"], "band": [[0.0, 0.0], [0.1, 0.35], [0.3, 1.19], [0.9, 1.85], [1.2, 2.28], [1.6, 2.03], [1.7, 2.27], [1.8, 2.39], [1.8, 2.98], [2.0, 3.47], [2.1, 3.29]], "moved_with_spin": false, "rise_in_the_cell's_pressure_from_start_to_top_GPa": 2.65}, "notes_on_the_results": {"doubts": ["The guest was still finding lower places when its search ended, so fewer ways out of the last were tried.", "The host settled by 1.0 eV around this guest, so its cell is no longer quite the one that other guests met."]}}, {"cell": 3, "doubts": ["Some of these results are doubtful; see the notes after them."], "solution_energy_eV": {"r²SCAN": -2.82, "PBEsol": -2.84, "RPBE": -2.14}, "barrier_eV": {"r²SCAN": 1.87, "PBEsol": 1.42, "RPBE": 1.36}, "top_over_the_element_eV": {"r²SCAN": -0.95, "PBEsol": -1.42, "RPBE": -0.78}, "end_over_start_eV": {"r²SCAN": 1.17, "PBEsol": 0.85, "RPBE": 0.56}, "log10_of_the_hop's_rate_per_s": {"100 °C": {"r²SCAN": -12.4, "PBEsol": -6.2, "RPBE": -5.5, "spread": 6.9}, "400 °C": {"r²SCAN": -0.8, "PBEsol": 2.5, "RPBE": 2.9, "spread": 3.7}}, "host_settled_by_eV": {"r²SCAN": 0.47}, "in_r²SCAN": {"start's_distance_from_the_void_Å": 0.5, "at_the_start": {"neighbours": {"Mo": {"count": 9, "shortest_Å": 2.83, "mean_Å": 3.17}, "N": {"count": 8, "shortest_Å": 2.17, "mean_Å": 2.39}}, "charge_e": 2.22, "volume_Å³": 10.7, "moment_μB": 0.0, "atoms_near": "N -1.25 0.17 1.76; N -0.12 -1.35 -1.69; N 0.03 -1.99 1.06; N 1.70 1.09 1.05; N -0.91 2.14 0.03; N 1.33 0.96 -1.67; N -2.58 -0.20 -0.80; Mo -2.18 -1.63 0.79; N 2.44 -1.33 -0.57; Mo 1.13 2.59 -0.47; Mo 1.09 -2.79 -0.39; Mo -2.70 1.34 0.67; Mo 3.05 0.61 -0.57; Mo 1.21 -0.43 -3.08; Mo -0.72 -1.42 2.98; Mo -1.89 -0.75 -2.77; Mo 0.69 2.06 2.66"}, "host_atoms_displaced_over_1_Å_at_the_start": {"Mo": 1, "N": 2}, "rise_in_the_cell's_pressure_on_insertion_GPa": 1.55, "estimated_change_at_a_relaxed_volume_eV": {"solution_energy": -0.08, "barrier": -0.05}, "at_the_top": {"neighbours": {"Mo": {"count": 5, "shortest_Å": 2.84, "mean_Å": 3.01}, "N": {"count": 6, "shortest_Å": 2.08, "mean_Å": 2.27}}, "charge_e": 2.29, "volume_Å³": 11.4, "moment_μB": 0.0, "atoms_near": "N 0.91 -0.77 -1.70; N -1.90 0.48 -0.73; N -0.71 0.42 1.97; N 1.26 -1.44 1.08; N 0.06 2.42 0.21; N -1.29 -2.30 0.51; Mo -1.86 1.98 0.81; Mo 0.99 -0.44 2.76; Mo -0.85 -0.14 -2.84; Mo 2.11 -2.18 -0.46; Mo -1.60 -1.46 2.39; N 2.40 1.51 -1.60; N -1.27 -2.04 -2.48; N 3.42 -0.66 -0.37; N -3.20 -0.72 1.44; N 2.81 1.84 1.29"}, "moving_most_across_the_top": "the guest", "at_the_end": {"neighbours": {"Mo": {"count": 9, "shortest_Å": 2.86, "mean_Å": 3.19}, "N": {"count": 6, "shortest_Å": 2.05, "mean_Å": 2.21}}, "charge_e": 2.27, "volume_Å³": 10.7, "moment_μB": 0.0}, "jump_Å": 2.02, "neighbours_left_behind": 8, "other_atoms_that_moved_over_1_Å": ["Mo 1.7", "Mo 1.3", "Mo 1.0"], "band": [[0.0, 0.0], [0.1, 0.24], [0.2, 0.62], [0.1, 1.36], [0.1, 1.21], [0.2, 1.0], [1.2], [2.1, 0.73], [2.1, 0.83], [2.1, 0.97], [2.0, 0.98]], "band's_warnings": ["neb_end_point"], "other_bands'_tops_eV": ["2.10 (unfinished)", "2.75 (unfinished)", "5.51 (unfinished)"], "moved_with_spin": false, "rise_in_the_cell's_pressure_from_start_to_top_GPa": 0.6}, "notes_on_the_results": {"doubts": ["The host settled by 0.5 eV around this guest, so its cell is no longer quite the one that other guests met."]}}, {"cell": 3, "took_the_site_of_a_host_atom": "Mo", "doubts": ["Some of these results are doubtful; see the notes after them."], "solution_energy_eV": {"r²SCAN": -2.04, "PBEsol": -2.06, "RPBE": -1.48}, "barrier_eV": {"r²SCAN": 1.3, "PBEsol": 1.4, "RPBE": 1.4}, "top_over_the_element_eV": {"r²SCAN": -0.74, "PBEsol": -0.66, "RPBE": -0.08}, "end_over_start_eV": {"r²SCAN": -0.15, "PBEsol": 0.04, "RPBE": -0.17}, "log10_of_the_hop's_rate_per_s": {"100 °C": {"r²SCAN": -4.7, "PBEsol": -6.0, "RPBE": -6.1, "spread": 1.4}, "400 °C": {"r²SCAN": 3.4, "PBEsol": 2.7, "RPBE": 2.6, "spread": 0.8}}, "host_settled_in_another_run_by_eV": {"r²SCAN": 0.12}, "in_r²SCAN": {"start's_distance_from_the_void_Å": 2.3, "at_the_start": {"neighbours": {"Mo": {"count": 8, "shortest_Å": 2.8, "mean_Å": 3.16}, "N": {"count": 6, "shortest_Å": 2.09, "mean_Å": 2.29}}, "charge_e": 2.09, "volume_Å³": 12.0, "moment_μB": 0.0, "atoms_near": "N 1.40 -1.10 1.09; N -2.13 0.11 -0.62; N -0.38 2.25 0.11; N 1.41 -0.84 -1.61; N -0.68 -2.29 -0.27; N -1.26 0.22 2.07; Mo -1.94 -1.61 1.22; Mo 2.85 -0.17 -0.20; Mo -2.23 1.77 0.89; Mo 1.47 -2.61 -0.35; Mo 1.68 2.54 -0.13; N 2.80 1.29 1.17; Mo -2.49 -1.87 -1.32; Mo -2.25 0.35 -2.78"}, "host_atoms_displaced_over_1_Å_at_the_start": {"Mo": 2, "N": 1}, "rise_in_the_cell's_pressure_on_insertion_GPa": 1.88, "estimated_change_at_a_relaxed_volume_eV": {"solution_energy": -0.11, "barrier": 0.02}, "at_the_top": {"neighbours": {"Mo": {"count": 9, "shortest_Å": 2.79, "mean_Å": 3.26}, "N": {"count": 5, "shortest_Å": 2.07, "mean_Å": 2.32}}, "charge_e": 2.08, "volume_Å³": 12.9, "moment_μB": 0.0, "atoms_near": "N 1.03 -1.76 0.37; N -1.63 -0.25 1.34; N -0.76 1.94 -0.73; N 2.34 0.67 0.26; N -2.29 -0.43 -1.41; Mo 1.43 2.14 -1.08; Mo 2.57 -0.96 -0.84; Mo -2.63 1.28 0.06; Mo -2.12 -2.07 0.34; N 0.01 2.33 2.08; N 1.40 -1.50 -2.43; N -1.00 -2.93 -1.13; Mo -1.43 1.18 2.88; Mo 2.09 2.27 1.57; Mo 1.08 -3.20 -1.11; Mo -0.85 -1.47 3.14"}, "moving_most_across_the_top": "the guest", "at_the_end": {"neighbours": {"Mo": {"count": 11, "shortest_Å": 2.81, "mean_Å": 3.29}, "N": {"count": 6, "shortest_Å": 2.05, "mean_Å": 2.29}}, "charge_e": 2.15, "volume_Å³": 11.5, "moment_μB": 0.0}, "jump_Å": 3.64, "neighbours_left_behind": 10, "other_atoms_that_moved_over_1_Å": ["Mo 2.1", "Mo 1.4", "N 1.3"], "band": [[0.0, 0.0], [0.0, 0.01], [1.0, 1.35], [1.8, 0.63], [2.4, 0.61], [3.3, -0.15], [3.3, 0.02], [3.4, -0.41], [3.4, -0.47], [3.3, 0.02], [3.6, -0.08]], "band's_warnings": ["neb_end_point"], "other_bands'_tops_eV": ["1.35", "1.37", "1.48", "1.86 (unfinished)", "1.87 (unfinished)", "2.49 (unfinished)"], "moved_with_spin": false, "rise_in_the_cell's_pressure_from_start_to_top_GPa": -0.19}, "notes_on_the_results": {"doubts": ["Between its ends the band dips 0.4 eV below both, so the barrier isn't that of leaving the lowest state on the way."]}}], "run_times": ["a search for paths on the learned potential PET-MAD-S 1.6 (113 atoms): 6,680 s on 16 vCPUs (Intel Xeon).", "r²SCAN relaxations and elastic bands in our DFT code, for a guest in a void, 22 runs (113 atoms): 24 to 148 s each on one H100.", "searches for saddles and their ends with a learned potential, and not DFT, 11 runs (113 atoms): 55 to 153 s each on one shared H100.", "searches for lower electronic states, and single points in r²SCAN, PBEsol and RPBE, in our DFT code, 9 runs (112 to 113 atoms): 31 to 104 s each on one H100.", "a search for paths on the learned potential PET-MAD-S 1.6, 5 runs (113 atoms): 1,282 to 3,119 s each on 4 vCPUs (AMD EPYC).", "r²SCAN relaxation of an element's crystal in our DFT code (2 atoms): 12 s on 8 vCPUs (AMD EPYC).", "PBEsol relaxation of an element's crystal in our DFT code (2 atoms): 8 s on 8 vCPUs (AMD EPYC).", "RPBE relaxation of an element's crystal in our DFT code (2 atoms): 9 s on 8 vCPUs (AMD EPYC).", "searches for lower electronic states, and single points in r²SCAN, PBEsol and RPBE, in our DFT code, 2 runs (112 atoms): 28 to 36 s each on one H200."]}